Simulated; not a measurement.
{"formula": "SrLaPd", "space_group": "Cmcm", "property": "orbital make-up of the electronic states", "method": {"name": "r²SCAN+rVV10, with Löwdin's projections of the states", "program": "our DFT code", "known_error": "In our tests on 61 crystals, our DFT code and VASP agreed within 0.05 eV on a centre and 1 point on a share nine times in ten, but another choice of orbitals often changes a share by 10 to 60% of itself, and typically moves a centre by 0.1 eV, or by 0.3 for an early metal's d and 0.7 for a metal's p."}, "notes": ["Our DFT code projects the states on free atoms' orbitals, made orthogonal by Löwdin's method, and our own script averages over energy, so counts and shares are approximate.", "A shell's centre is the mean energy of the middle 80% of its filled states, over all its element's atoms, and its marks are the means around their 10% and 90% points. Its count includes its share of the bonds, so a formally empty shell has one too.", "Energies are from the Fermi level, and states are counted down to −12 eV, or −17 for La 5d. A shell may have gaps between its marks, so its centre is a mean and needn't be a level. Weight in a distant band can pull a mark far out, and the centre too.", "Densities of states are of both spins, and are converged to about 5%, except beside narrow peaks and in dips. Those at the Fermi level are averaged over about 0.1 eV, so beside a steep edge they take in its tail.", "The rest of the states lies in shells that aren't named, such as most elements' outer s, or in no orbital, as between the atoms. Most metals' empty p shells aren't projected on, so their neighbours' counts and shares take in part of that weight.", "The empty d shell of Sr is projected on for the shares, and not for the counts.", "The d shells of Sr and La are wide enough to take in part of the neighbours' states, so their weight in the filled states and at the Fermi level can be too high.", "The f shell of La is empty in the free atom, so its count is mixed in from other states, and its weight in the filled states and at the Fermi level depends much on the projection."], "values": {"filled_shells": {"La 5d": {"electrons_per_atom": 2.2, "centre_eV": -1.94, "lower_mark_eV": -4.1, "upper_mark_eV": -0.2}, "La 4f": {"electrons_per_atom": 0.2, "centre_eV": -2.28, "lower_mark_eV": -4.0, "upper_mark_eV": -0.2}, "Pd 4d": {"electrons_per_atom": 9.3, "centre_eV": -3.46, "lower_mark_eV": -4.1, "upper_mark_eV": -2.6}}, "states_at_the_fermi_level_per_eV_per_atom": 0.91, "mean_states_per_eV_per_atom_in_ranges_from_the_fermi_level": {"−1.5 to 0 eV": 0.6, "−0.3 to 0 eV": 0.75, "0 to 0.3 eV": 0.92, "0 to 1.5 eV": 1.4}, "shares_at_the_fermi_level_percent": {"La 5d": 45, "Sr 4d": 27, "La 4f": 4, "Pd 4d": 3, "the rest": 21}, "states_at_the_fermi_level_per_eV_per_atom_of_its_element": {"Sr 4d": 0.74, "La 5d": 1.23, "La 4f": 0.11, "Pd 4d": 0.087}}, "structure": {"cell": {"a": 4.049, "b": 23.441, "c": 4.36}, "sites": [["Sr", "4c", 0, 0.1843, 0.25], ["La", "4c", 0, 0.4357, 0.25], ["Pd", "4c", 0, 0.0435, 0.25]], "relaxed_in": "r²SCAN+rVV10", "starting_structure": "a calculated one from the Alexandria database"}, "ground_state": {"method": "r²SCAN+rVV10", "program": "our DFT code", "energy_above_hull_meV_per_atom": 44, "magnetic_order": "none"}, "notes_on_the_results": {"notes": ["Within 1.5 eV of the Fermi level the density of states, per eV and atom and averaged over about 0.1 eV, is highest (1.92) at +1.10 eV. Within 1.5 eV of the Fermi level it is lowest (0.36) at the lower end of that range."]}, "run_times": {"this_property": ["Our DFT code, r²SCAN+rVV10 single point with density of states, 2 runs (6 atoms, 648 k-points, 4,335-point k-mesh for the density of states): 46 to 47 s each on 16 vCPUs (AMD EPYC).", "Of these, the runs added for the analysis of the shells (methods run: r²SCAN+rVV10) used 12 vCPU-minutes.", "Of these, the runs added for the analysis of the Fermi level (methods run: r²SCAN+rVV10) used 13 vCPU-minutes.", "A calculation may also rest on runs that weren't added for it."]}}